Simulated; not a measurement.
{"formula": "Cs3(B12H12)Br", "space_group": "R-3m", "property": "effective masses", "method": {"name": "r²SCAN without spin–orbit coupling or phonons, as the bare bands' conductivity masses, averaged over each edge's carriers at 300 K", "program": "The DFT code and BoltzTraP2 26.3.1", "known_error": "In our tests against HSE06 with spin–orbit coupling, r²SCAN's mean masses were 8% off for the electrons of 12 semiconductors and 13% off for the holes of nine, which were mostly too light."}, "notes": ["A carrier's mass is the harmonic mean over directions.", "The distance to the next band is the least at one k-point, among the states within 0.1 eV of the edge.", "Coordinates of k are in the reciprocal axes of the conventional cell.", "The remaining notes are on the crystal's structure and ground state.", "The gap in r²SCAN is typically 20 to 30% too narrow, by our tests."], "structure": {"cell": {"a": 10.498, "c": 11.839}, "sites": [["Cs", "9d", 0.5, 0, 0.5], ["B", "18h", 0.0564, 0.9436, 0.3866], ["B", "18h", 0.0912, 0.9088, 0.5269], ["H", "18h", 0.0966, 0.9034, 0.3067], ["H", "18h", 0.1559, 0.8441, 0.5469], ["Br", "3a", 0, 0, 0]], "relaxed_in": "r²SCAN", "starting_structure": "a calculated one from the Materials Project"}, "values": {"electron_mass_mₑ": 0.42, "electron_masses_by_direction_mₑ": {"in the ab plane": 0.4, "along c": 0.48}, "electron_density_of_states_mass_mₑ": 0.42, "effective_density_of_conduction_states_at_300_K_per_cm3": 6.8e+18, "conduction_bottom_at": "Γ", "distance_to_the_next_conduction_band_eV": 0.38, "hole_mass_mₑ": 2.7, "hole_masses_by_direction_mₑ": {"in the ab plane": 2.5, "along c": 3.0}, "hole_density_of_states_mass_mₑ": 12, "effective_density_of_valence_states_at_300_K_per_cm3": 1e+21, "valence_top_at": "zone-boundary point k = (0.5, 0, 0.5)", "distance_to_the_next_valence_band_eV": 0.0}, "ground_state": {"method": "r²SCAN", "program": "dft", "energy_above_hull_meV_per_atom": 0, "magnetic_order": "none"}, "run_times": {"this_property": ["r²SCAN single point with band energies, 6 runs (28 atoms, 32 k-points): from 4 s (bands at 26 k-points) to 23 s (bands at 320 k-points) on 16 vCPUs (AMD EPYC), summing to 68 s.", "BoltzTraP2, band interpolation and Boltzmann transport (28 atoms, 5 bands, 463 irreducible k-points): 12 s on 4 vCPUs (Intel Xeon).", "Together these used 19 vCPU-minutes."]}}